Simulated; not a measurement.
{"formula": "NaB3O5", "space_group": "P2_1/c", "property": "relaxed structure and ground state", "method": {"name": "BLYP", "program": "dft", "in_general": "The crystal is relaxed with density functional theory in a plane-wave PAW code, using BLYP, a GGA functional, with spin. DFT starts from a learned potential's guess (PET-MAD or PET-OMat) where that lies near the starting structure, and from the starting structure too where the guess goes far. A few collinear magnetic orders are tried wherever a moment survives, and the relaxation keeps the starting symmetry unless such an order lowers it. All this is at 0 K, for perfectly ordered crystals, without zero-point energy, spin–orbit coupling, a Hubbard U or long-range dispersion forces."}, "values": {"volume_Å3_per_atom": 11.89, "density_g_per_cm3": 2.1, "formation_energy_eV_per_atom": -2.51, "band_gap_eV": 5.19, "least_direct_gap_eV": 5.19, "magnetic_order": "none"}, "structure": {"cell": {"a": 9.337, "b": 11.182, "c": 12.3, "beta": 91.62}, "sites": [["Na", "4e", 0.0587, 0.162, 0.2169], ["Na", "4e", 0.3905, 0.0879, 0.0786], ["Na", "4e", 0.4012, 0.6335, 0.0656], ["B", "4e", 0.0102, 0.2232, 0.921], ["B", "4e", 0.1466, 0.6051, 0.4646], ["B", "4e", 0.2033, 0.6221, 0.6645], ["B", "4e", 0.2453, 0.1571, 0.4646], ["B", "4e", 0.2731, 0.1152, 0.6761], ["B", "4e", 0.2819, 0.5407, 0.8471], ["B", "4e", 0.3191, 0.5431, 0.3143], ["B", "4e", 0.3512, 0.1692, 0.8603], ["B", "4e", 0.3581, 0.7406, 0.7908], ["O", "4e", 0.0239, 0.6775, 0.4763], ["O", "4e", 0.0637, 0.6831, 0.6702], ["O", "4e", 0.1122, 0.1915, 0.4061], ["O", "4e", 0.1765, 0.5753, 0.3599], ["O", "4e", 0.2162, 0.5226, 0.7467], ["O", "4e", 0.2257, 0.1617, 0.5808], ["O", "4e", 0.2251, 0.5701, 0.5553], ["O", "4e", 0.2963, 0.5035, 0.1993], ["O", "4e", 0.2979, 0.0383, 0.4305], ["O", "4e", 0.2956, 0.2014, 0.7586], ["O", "4e", 0.3164, 0.7146, 0.686], ["O", "4e", 0.346, 0.6533, 0.8714], ["O", "4e", 0.3638, 0.2482, 0.4422], ["O", "4e", 0.3903, 0.0521, 0.8808], ["O", "4e", 0.4131, 0.6495, 0.3195]], "relaxed_in": "BLYP", "starting_structure": "a measured one from the Crystallography Open Database", "before_relaxation": {"space_group": "P2_1/c", "cell": {"a": 8.99, "b": 11.033, "c": 12.107, "beta": 90.5}, "sites": [["Na", "4e", 0.0594, 0.161, 0.2141], ["Na", "4e", 0.3858, 0.0949, 0.0805], ["Na", "4e", 0.3992, 0.63, 0.0638], ["B", "4e", 0.0154, 0.2197, 0.9165], ["B", "4e", 0.1452, 0.6018, 0.4649], ["B", "4e", 0.2049, 0.6195, 0.6643], ["B", "4e", 0.2488, 0.1577, 0.4641], ["B", "4e", 0.2773, 0.1189, 0.6741], ["B", "4e", 0.286, 0.5403, 0.8471], ["B", "4e", 0.3214, 0.5399, 0.3115], ["B", "4e", 0.3603, 0.1726, 0.8572], ["B", "4e", 0.3601, 0.7412, 0.7882], ["O", "4e", 0.0177, 0.6729, 0.4795], ["O", "4e", 0.0598, 0.6797, 0.6742], ["O", "4e", 0.1157, 0.1913, 0.4008], ["O", "4e", 0.1735, 0.5718, 0.3593], ["O", "4e", 0.221, 0.5198, 0.7472], ["O", "4e", 0.2231, 0.1664, 0.5803], ["O", "4e", 0.2273, 0.5677, 0.5546], ["O", "4e", 0.2973, 0.5009, 0.1969], ["O", "4e", 0.3031, 0.0365, 0.4326], ["O", "4e", 0.3084, 0.2056, 0.7545], ["O", "4e", 0.3193, 0.7147, 0.6837], ["O", "4e", 0.3477, 0.6555, 0.8709], ["O", "4e", 0.3723, 0.2457, 0.4408], ["O", "4e", 0.3953, 0.0541, 0.8796], ["O", "4e", 0.4169, 0.6472, 0.3163]]}}, "measured": ["The calculation began from the structure of COD 2107353 (Krogh-Moe, Acta Crystallographica Section B, 1972)."], "notes_on_the_results": {"notes": ["Relaxed NaB₃O₅: space group P2_1/c, 108 atoms in the primitive cell, 11.89 Å³ per atom, 2.10 g/cm³", "Neighbours: Na1 has 7 O at 2.39 to 3.05 Å [2 more O at 3.64 to 3.67 Å]. Na2 has 6 O (5 at 2.30 to 2.61 and 1 at 2.94 Å) [1 more O at 3.20 Å]. Na3 has 6 O at 2.40 to 3.00 Å [1 more O at 3.13 Å]. B1, B2, B5, B6, B8 and B9 have 3 O at 1.35 to 1.42 Å. B3, B4 and B7 have 4 O at 1.45 to 1.53 Å. O1, O2, O3, O4, O7, O8, O11, O12 and O15 have 2 B at 1.36 to 1.50 Å (119 to 135° apart) and 1 Na at 2.30 to 2.56 Å. O5 has 2 B at 1.38 and 1.51 Å (121° apart) and 2 Na at 2.56 and 2.94 Å. O6 and O10 have 2 B at 1.35 to 1.45 Å (121 to 143° apart) and 1 Na at 2.73 to 3.05 Å. O9 has 2 B at 1.36 and 1.48 Å (140° apart) and 2 Na at 2.70 and 3.00 Å. O13 has 2 B at 1.37 and 1.53 Å (122° apart) and 2 Na at 2.49 and 2.55 Å. O14 has 2 B at 1.38 and 1.49 Å (118° apart) and 2 Na at 2.47 and 2.61 Å. The shortest Na–B distance is 2.85 Å and Na–Na 3.47 Å.", "Formation energy: −2.510 eV per atom, from bcc Na (space group Im-3m), α-rhombohedral B (space group R-3m) and O₂ molecules.", "Magnetism: no moments survive from a start with parallel spins.", "Band gap (BLYP): 5.19 eV, direct, at Γ. The valence bands are as high at the zone-boundary point k = (0.5, 0, 0), to within 0.01 eV. Here k is in the reciprocal axes of the conventional cell."]}, "run_times": {"this_calculation": ["The learned potential PET-MAD, first guess at the structure, which DFT may not use (108 atoms): 37 s on 4 vCPUs (Intel Xeon).", "BLYP single point, 2 runs (108 atoms): 20 s (12 k-points, spin-polarised) and 41 s (36 k-points) on 16 vCPUs.", "BLYP relaxation (108 atoms, 12 k-points, 9 steps): 48 s on 16 vCPUs (AMD EPYC).", "BLYP single point with band energies, 2 runs (108 atoms, 8 k-points): 66 s (bands at 20 k-points) and 80 s (bands at 56 k-points) on 16 vCPUs.", "Together these used 70 vCPU-minutes."]}}